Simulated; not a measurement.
{"formula": "Fe3C", "space_group": "Pnma", "property": "a first look at the mean thermal expansion and, from orthorhombic up, each axis's", "method": {"name": "quasi-harmonic phonons in a learned potential, starting from the crystal as relaxed in r²SCAN", "program": "the learned potential PET-OMat", "settings": {"potential": "PET-OMat"}, "run_in": "PET-OMat", "by_quantity": ["Grüneisen parameter: PET-OMat, quasi-harmonic to first order, on a structure that the potential relaxed and DFT didn't, at 300 K", "heat capacity: PET-OMat, quasi-harmonic to first order, at constant pressure, on a structure that the potential relaxed and DFT didn't, at 300 K", "linear thermal expansion: PET-OMat, quasi-harmonic to first order, on a structure that the potential relaxed and DFT didn't, at 300 K; a mean over directions", "mean linear thermal expansion: PET-OMat, quasi-harmonic to first order, on a structure that the potential relaxed and DFT didn't; a mean over directions"], "in_general": "The potential, not DFT, relaxes the crystal, whose phonons are calculated with it pulled and pushed. Grüneisen's relation gives the expansion, at the volume of 0 K. A potential's phonons can change erratically with strain. Which axis expands most is often wrong. The potential gives the forces and stresses. Our own scripts relax the crystal and take its compliance and force constants by finite differences, phonopy interpolates those, and the scripts sum over the modes.", "caveats": ["The phonons are on a dense mesh, with the crystal pulled and pushed a little. The axes are those of its cell in Pnma, with a = 5.02, b = 6.70 and c = 4.48 Å. The values along them are very unsure: the length of our pulls alone can part two equivalent directions by 10 × 10⁻⁶/K, as it did when hcp Zr was treated as orthorhombic. It leaves out electrons, spins, defects, melting and other changes of phase, and any anharmonicity beyond the modes' shift with strain.", "This first-order formula was chosen here over the full quasi-harmonic one because it matched measured expansions better, and this crystal may have been among those compared."]}, "caution": "Some of these results are doubtful; see the notes after them.", "values": {"mean_linear_thermal_expansion_at_300_K_by_a_learned_potential_in_10⁻⁶/K": 13.5, "mean_linear_thermal_expansion_from_300_to_1000_K_by_a_learned_potential_in_10⁻⁶/K": 14.8, "mean_Grüneisen_parameter_at_300_K_by_a_learned_potential": 2.07, "thermal_pressure_coefficient_at_300_K_by_a_learned_potential_in_MPa/K": 7.77, "Reuss_bulk_modulus_at_300_K_by_a_learned_potential_in_GPa": null, "heat_capacity_at_constant_pressure_at_300_K_by_a_learned_potential_in_J/(K·mol_of_atoms)": 22.0, "thermal_expansion_along_a_at_300_K_by_a_learned_potential_in_10⁻⁶/K": 14.9, "thermal_expansion_along_b_at_300_K_by_a_learned_potential_in_10⁻⁶/K": 10.9, "thermal_expansion_along_c_at_300_K_by_a_learned_potential_in_10⁻⁶/K": 14.8}, "structure": {"cell": {"a": 5.172, "b": 6.531, "c": 4.558}, "sites": [["Fe", "4c", 0.0393, 0.25, 0.1654], ["Fe", "8d", 0.1749, 0.0618, 0.663], ["C", "4c", 0.3738, 0.25, 0.9385]], "relaxed_in": "r²SCAN", "starting_structure": "a measured one from the Crystallography Open Database"}, "notes_on_the_results": {"notes": ["Thermal expansion, quasi-harmonic to first order, in the learned potential PET-OMat, which learned PBE. The potential itself relaxed the crystal, to 9.43 Å³ per atom, and every value here is for that structure, which DFT didn't relax. The phonons are on a dense mesh, with the crystal pulled and pushed a little. The axes are those of its cell in Pnma, with a = 5.02, b = 6.70 and c = 4.48 Å. The values along them are very unsure: the length of our pulls alone can part two equivalent directions by 10 × 10⁻⁶/K, as it did when hcp Zr was treated as orthorhombic. It leaves out electrons, spins, defects, melting and other changes of phase, and any anharmonicity beyond the modes' shift with strain. PET-OMat takes no spins as input, and learned mostly from parallel ones.", "At 300 K the mean linear coefficient is 13.5 × 10⁻⁶/K: 14.9 along a, 10.9 along b and 14.8 along c. The mean coefficient is 7.3 at 100 K, 11.8 at 200 K, 14.3 at 400 K, 14.7 at 500 K, 15.0 at 700 K and 15.2 at 1000 K, and averages 14.8 from 300 to 1000 K. The modes and the stiffness are kept as at 0 K, so a real crystal's coefficient usually rises further when hot.", "At 300 K the coefficient is the mean Grüneisen parameter, 2.07, times the heat capacity, 3.75 J/(K cm³), over three times the bulk modulus, 191.3 GPa by Reuss's bound, all at the volume that zero-point motion gives at 0 K. The first two multiply to the thermal pressure coefficient, by which the pressure rises at fixed volume: 7.77 MPa/K.", "The lowest third of the modes, at 142 cm⁻¹ on average and with 94% of their kinetic energy on Fe, have a Grüneisen parameter of 2.51, and add 6.1 × 10⁻⁶/K to the mean coefficient. For the middle third (227 cm⁻¹, 95% on Fe) those are 1.67 and 3.8, and for the highest (419 cm⁻¹, 64% on C) 1.99 and 3.6.", "If the cell were held, the thermal pressure would grow by 8.37 along a, 7.75 along b and 7.37 along c, in MPa/K. The compliances that turn that into strain, at the volume of 0 K, are S₁₁ = 4.03, S₂₂ = 4.70, S₃₃ = 4.89, S₁₂ = −1.54, S₁₃ = −0.94 and S₂₃ = −1.72 per TPa.", "Zero-point motion changes the static crystal's volume by +0.84%, and warming to 300 K by a further +0.78%. The bulk modulus, 179.8 GPa in the static crystal, rises with that, where a crystal's usually falls. So the 200.9 GPa that it comes to when warm isn't counted as a result, and the coefficients, which are divided by it, are less sure. The heat capacity at 300 K is 21.5 J/(K·mol of atoms) at constant volume, and 22.0 at constant pressure."]}, "run_times": {"this_calculation": ["The learned potential PET-OMat, relaxation (16 atoms): 11 s on 4 vCPUs (AMD EPYC).", "The learned potential PET-OMat, relaxation, and quasi-harmonic phonons in supercells (16-atom unit cell): 2.5 min on 4 vCPUs (AMD EPYC).", "Together these used 11 vCPU-minutes."]}}